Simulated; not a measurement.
{"formula": "Li3NiCoMnO6", "space_group": "C2", "property": "relaxed structure and ground state", "method": {"name": "r²SCAN", "program": "dft", "in_general": "The crystal is relaxed with density functional theory in a plane-wave PAW code, using r²SCAN, a meta-GGA functional, with spin. DFT starts from a learned potential's guess (PET-MAD or PET-OMat) where that lies near the starting structure, and from the starting structure too where the guess goes far. A few collinear magnetic orders are tried wherever a moment survives, and the relaxation keeps the starting symmetry unless such an order lowers it. All this is at 0 K, for perfectly ordered crystals, without zero-point energy, spin–orbit coupling, a Hubbard U or long-range dispersion forces.", "caveats": ["The real crystal has Ni, Co and Mn mixed on one site. This is an ordered model of it."]}, "caution": "Some of these results are doubtful; see the notes after them.", "structure": {"cell": {"a": 4.952, "b": 8.545, "c": 5.001, "beta": 109.38}, "sites": [["Li", "2a", 0, 0, 0], ["Li", "2a", 0, 0.3317, 0], ["Li", "2a", 0, 0.6707, 0], ["Ni", "2b", 0, 0.1669, 0.5], ["Co", "2b", 0, 0.8333, 0.5], ["Mn", "2b", 0, 0.4995, 0.5], ["O", "4c", 0.223, 0.6651, 0.7259], ["O", "4c", 0.2476, 0.4912, 0.2779], ["O", "4c", 0.2503, 0.3434, 0.7245]], "relaxed_in": "r²SCAN", "starting_structure": "a calculated one from the Materials Project", "before_relaxation": {"space_group": "C2", "cell": {"a": 5.041, "b": 8.854, "c": 5.12, "beta": 108.85}, "sites": [["Li", "2a", 0, 0, 0], ["Li", "2a", 0, 0.3322, 0], ["Li", "2a", 0, 0.6652, 0], ["Ni", "2b", 0, 0.1656, 0.5], ["Co", "2b", 0, 0.8304, 0.5], ["Mn", "2b", 0, 0.4996, 0.5], ["O", "4c", 0.2273, 0.658, 0.7309], ["O", "4c", 0.2406, 0.496, 0.2742], ["O", "4c", 0.2451, 0.3435, 0.7255]]}}, "values": {"volume_Å3_per_atom": 8.32, "density_g_per_cm3": 4.81, "formation_energy_eV_per_atom": -1.895, "cohesive_energy_eV_per_atom": 4.76, "band_gap_eV": 1.68, "least_direct_gap_eV": 1.78, "magnetic_order": "antiferromagnetic", "net_spin_moment_μB_per_formula_unit": 0.0, "largest_atomic_spin_moment_μB": 2.54}, "notes_on_the_results": {"notes": ["Relaxed Li₃NiCoMnO₆: space group C2, 12 atoms in the primitive cell, 8.32 Å³ per atom, 4.81 g/cm³", "Neighbours: Li1, Li2 and Li3 have 6 O at 2.02 to 2.16 Å [LiO₆ octahedron, angles 82 to 97°]. Ni has 6 O (2 at 2.03, 2 at 2.04 and 2 at 2.05 Å) [NiO₆ octahedron, angles 84 to 96°]. Co has 6 O (2 at 1.92 and 4 at 1.93 Å) [CoO₆ octahedron, angles 83 to 93°]. Mn has 6 O (4 at 1.91 and 2 at 1.92 Å) [MnO₆ octahedron, angles 84 to 93°]. O1, O2 and O3 have 1 Mn at 1.91 to 1.92 Å, 1 Co at 1.92 to 1.93 Å, 3 Li at 2.02 to 2.16 Å and 1 Ni at 2.03 to 2.05 Å. The shortest Li–Li distance is 2.81 Å, Ni–Mn 2.84 Å, Ni–Co 2.85 Å, Co–Mn 2.85 Å, Li–Co 2.86 Å, Li–Ni 2.87 Å and Li–Mn 2.88 Å.", "Formation energy: −1.895 eV per atom, from bcc Li (space group Im-3m), ferromagnetic fcc Ni (space group Fm-3m), ferromagnetic fcc Co (space group Fm-3m, lower in r²SCAN than its usual form), antiferromagnetic δ-Mn (space group Im-3m, lower in r²SCAN than its usual form) and O₂ molecules.", "Magnetism: antiferromagnetic, with no net moment. Spins are parallel out to 2.84 Å, and opposed in all of the Mn–Ni pairs at 2.86 Å. The spins form alternating (100) layers, 2.3 Å apart. The moments within atomic spheres, whose radii are about 0.4 of each atom's shortest bond and so grow with it, are Ni ±1.61, Mn ±2.54, O1 ±0.05, O2 ±0.05, O3 ±0.07 μB.", "This is the lowest state found from 18 collinear starts. On the structure relaxed from parallel spins, rougher runs with fewer k-points give the states these energies in meV per Ni or Mn atom, by the share of pairs that are opposed: 2/3 of Mn–Ni at 2.85 Å, half at 5.00 Å and all of Ni–Ni at 5.01 Å, −5.6; 2/3 of Mn–Ni at 2.85 Å, half at 5.00 Å and none of Ni–Ni at 5.01 Å, −5.6; this order (2/3 of Mn–Ni at 2.85 Å, all at 5.00 Å and none of Ni–Ni at 5.01 Å), −5.6; all of Mn–Ni at 2.85 Å, none at 5.00 Å and all of Ni–Ni at 5.01 Å, −4.5; Mn opposed to Ni (all of Mn–Ni at 2.85 Å, all at 5.00 Å and none of Ni–Ni at 5.01 Å), −4.0; parallel, 0. With each relaxed and with the full k-points, this state lies 6.8 meV per Ni or Mn atom below parallel spins. The order that is lowest in the list has no final run to set against this one, so the pattern of the opposed spins is in doubt. The list leaves out further states, from −5.4 up.", "Band gap (r²SCAN): 1.68 eV, indirect. The least direct gap is 1.78 eV. That is in the zone of the magnetic cell, which is twice as large as the crystal's primitive cell and folds its bands."], "on_the_method": {"caveats": ["The order that is lowest in the list has no final run to set against this one, so the pattern of the opposed spins is in doubt."]}}, "run_times": {"this_calculation": ["r²SCAN single point, 27 runs: from 4 s (12 atoms, 63 k-points, light settings) to 38 s (12 atoms, 100 k-points, spin-polarised) on 4 vCPUs, summing to 7.8 min.", "r²SCAN single point, 31 runs (spin-polarised): from 5 s (24 atoms, 32 k-points, light settings) to 34 s (24 atoms, 245 k-points) on 16 vCPUs, summing to 6.8 min.", "r²SCAN relaxation, 5 runs (spin-polarised): from 7 s (12 atoms, 100 k-points, 5 steps) to 43 s (12 atoms, 192 k-points, 9 steps) on 16 vCPUs, summing to 1.8 min.", "r²SCAN single point with band energies, 3 runs (24 atoms, 224 k-points, spin-polarised): from 33 s (bands at 55 k-points) to 36 s (bands at 20 k-points) on 16 vCPUs (AMD EPYC), summing to 1.8 min.", "Together these used 3.3 vCPU-hours."]}}